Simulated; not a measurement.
{"formula": "MgNiBi", "space_group": "F-43m", "property": "surface energy and work function", "of": {"face": "(1 0 0)", "termination": "half a plane of Ni, with MgBi at 1.55 Å beneath it as cut"}, "method": {"name": "r²SCAN on a slab", "program": "dft", "known_error": "In our r²SCAN tests, work functions were 0.2 eV too low on average and up to 0.7 (37 faces of 16 crystals), and five elements' mean surface energies within 21% of measurement; compounds' are untested."}, "notes": ["The slab has no spin, so any moment that Ni would take up at the face is left out.", "The surface stress is rough: in our test on one face of a metal, it went from 0.8 to 1.9 N/m with the mesh and the thickness.", "The cut leaves half of one plane on each side, and a face that ends in a whole plane can have very different values.", "The cut breaks 10.4 Mg–Bi (3.10 Å), 10.4 Mg–Ni (2.68 Å) and 10.4 Ni–Bi (2.68 Å) bonds per nm², for the two new faces together.", "The slab is bare and stoichiometric. A learned potential (PET-OMat) chose its cut and starting positions, from which r²SCAN relaxed it. A reconstruction may have been missed, and no other thickness was tried.", "The values leave out spin–orbit coupling."], "values": {"surface_energy_J_per_m2": 1.05, "work_function_eV": 4.06, "tensile_surface_stress_averaged_over_directions_N_per_m": 0.1, "outer_atoms_move_out_from_slab_middle_A": {"Ni": -0.35}}, "structure": {"cell": {"a": 6.2}, "sites": [["Mg", "4a", 0, 0, 0], ["Ni", "4c", 0.25, 0.25, 0.25], ["Bi", "4b", 0.5, 0.5, 0.5]], "relaxed_in": "r²SCAN", "starting_structure": "a calculated one from the Materials Project", "slab": {"atoms": 30, "thickness_A": 15.5, "surface_cell": {"a": 6.2, "b": 6.2, "gamma": 90.0}}}, "ground_state": {"method": "r²SCAN", "program": "dft", "energy_above_hull_meV_per_atom": 0, "magnetic_order": "none"}, "notes_on_the_results": {"notes": ["Another cut of this face gives 1.09 J/m², as the mean of its two sides."]}, "run_times": {"this_property": ["The learned potential PET-OMat, first guess at the structure, which DFT may not use (3 atoms): 10 s on 4 vCPUs (AMD EPYC).", "The learned potential PET-OMat, screening and relaxations of candidate slabs, 3 runs (at most 112 atoms): from 25 s (1 face) to 81 s (7 faces) on 16 vCPUs, summing to 2.2 min.", "r²SCAN relaxation in a fixed cell (12 atoms, 81 k-points, cell with vacuum, 4 steps): 1.7 min on 4 vCPUs (AMD EPYC 7R43).", "r²SCAN relaxation in a fixed cell, 3 runs (cell with vacuum): from 18 s (15 atoms, 81 k-points, 3 steps) to 47 s (21 atoms, 54 k-points, 4 steps) on 16 vCPUs (AMD EPYC), summing to 97 s.", "r²SCAN single point, 5 runs: from 38 s (12 atoms, 169 k-points, cell with vacuum) to 1.8 min (3 atoms, 3,510 k-points) on 4 vCPUs, summing to 5.3 min.", "r²SCAN single point, 3 runs (cell with vacuum): from 23 s (15 atoms, 169 k-points) to 49 s (21 atoms, 117 k-points) on 16 vCPUs (AMD EPYC), summing to 1.9 min.", "Together these used 2.0 vCPU-hours.", "These runs were for 4 cuts of its faces together."]}}